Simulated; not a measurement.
{"formula": "ScMoFe4", "space_group": "F-43m", "property": "magnetic ground state among collinear orders", "method": {"name": "r²SCAN", "program": "dft", "known_error": "On metals of V to Ni other than oxides and halides in our tests, it told rightly whether a magnet has a net moment or is an antiferromagnet in 82 of 96, made strong magnets' net moments 14% too large on average, and gave moments to 13 of 22 that have no magnetic order. Its competing phases and elements may have used any of our builds. Put on one zero, their energies agreed within 0.13 meV per atom in nine of ten, but about one magnetic run in fifty ended in another state."}, "notes": ["The moments are spins alone, and a site's is that within a sphere whose radius is about 0.4 of its atom's shortest bond.", "The polarisation is averaged over about 0.1 eV.", "Moments that are too large can reverse the polarisation's sign, as they do in iron.", "r²SCAN puts the magnetic metals Cr, Fe and Co too low in energy beside many of their compounds, so one that has been made can seem unstable, most of all where that element is among its competing phases.", "In our tests r²SCAN made most magnetic metals' net moments too large, a few by over half. A weak moment can be several times too large, and even a large one may not be real."], "caution": "Some of these results are doubtful; see the notes after them.", "structure": {"cell": {"a": 6.902}, "sites": [["Sc", "4a", 0, 0, 0], ["Mo", "4c", 0.25, 0.25, 0.25], ["Fe", "16e", 0.6248, 0.6248, 0.6248]], "relaxed_in": "r²SCAN", "starting_structure": "a calculated one from the Alexandria database"}, "values": {"magnetic_order": "ferrimagnetic", "kind_of_order_is_decided_in_this_method": true, "net_moment_μB_per_formula_unit": 8.27, "magnetisation_T": 1.17, "site_moments_μB": {"Sc": -0.34, "Mo": -0.67, "Fe": 2.52}, "spin_polarisation_at_fermi_level_percent": 43, "list_of_orders": [{"order": "parallel spins on Fe with Mo opposed", "energy_meV_per_magnetic_atom": 0}, {"order": "spins opposed in 1/4 of the Fe–Fe pairs at 2.44 Å and half at 4.23 Å", "energy_meV_per_magnetic_atom": 31}, {"order": "spins opposed in 1/3 of the Fe–Fe pairs at 2.44 Å and 2/3 at 4.23 Å", "energy_meV_per_magnetic_atom": 96}, {"order": "spins opposed in 2/3 of the Fe–Fe pairs at 2.44 Å and 1/3 at 4.23 Å", "energy_meV_per_magnetic_atom": 218}]}, "ground_state": {"method": "r²SCAN", "program": "dft", "energy_above_hull_meV_per_atom": 149}, "notes_on_the_results": {"notes": ["By their coarse meshes of k-points, the list's energies can be several meV off.", "This is the lowest state found from nine collinear starts. The list's distances and energies, per Fe, are from rougher runs with fewer k-points, on the structure relaxed from parallel spins. With the two compared states relaxed and with the full k-points, the best other state whose large spins aren't parallel lies 28 meV per Fe higher. The list leaves out further states, from +55 up."]}}